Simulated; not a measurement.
{"formula": "Sr2Pd4GaSn3", "space_group": "P-4m2", "property": "electric field gradients and quadrupole couplings", "method": {"name": "r²SCAN", "program": "our DFT code", "known_error": "In our tests on 74 crystals, 83 quadrupole couplings of various elements lay typically 10% from the measured ones, and within 25% four times in five, though small ones can be far off."}, "notes": ["The gradients are for atoms at rest. Vzz is the tensor's principal value of largest size. A coupling is the size of eQVzz/h, for the isotope's tabulated quadrupole moment Q (Stone, IAEA, INDC(NDS)-0833, 2021). A site's number counts its element's sites in the structure's order.", "Spin–orbit coupling is left out, which can move the gradients at and beside Sn. In our tests it moved some heavy elements' by next to nothing, and Bi's in Bi₂Se₃ by over half."], "caution": "Some of these results are doubtful; see the notes after them.", "values": {"sites": {"Sr": {"Vzz_1e21_V_per_m2": 0.74, "asymmetry": 0.1, "isotope": "87Sr", "quadrupole_coupling_size_MHz": 5.44, "highest_NQR_line_MHz": 0.906}, "Pd1": {"Vzz_1e21_V_per_m2": 3.11, "asymmetry": 0.0, "isotope": "105Pd", "quadrupole_coupling_size_MHz": 49.6, "highest_NQR_line_MHz": 14.9}, "Pd2": {"Vzz_1e21_V_per_m2": 3.25, "asymmetry": 0.0, "isotope": "105Pd", "quadrupole_coupling_size_MHz": 51.8, "highest_NQR_line_MHz": 15.5}, "Pd3": {"Vzz_1e21_V_per_m2": 3.29, "asymmetry": 0.3, "isotope": "105Pd", "quadrupole_coupling_size_MHz": 52.6, "highest_NQR_line_MHz": 15.5}, "Ga": {"Vzz_1e21_V_per_m2": -1.54, "asymmetry": 0.0, "Vzz_axis": "along c", "isotope": "69Ga", "quadrupole_coupling_size_MHz": 6.37, "highest_NQR_line_MHz": 3.19}, "Sn1": {"Vzz_1e21_V_per_m2": -9.65, "asymmetry": 0.0}, "Sn2": {"Vzz_1e21_V_per_m2": 0.97, "asymmetry": 0.31}}}, "structure": {"cell": {"a": 4.594, "c": 10.672}, "sites": [["Sr", "2g", 0, 0.5, 0.2504], ["Pd", "1a", 0, 0, 0], ["Pd", "1b", 0.5, 0.5, 0], ["Pd", "2g", 0, 0.5, 0.623], ["Ga", "1c", 0.5, 0.5, 0.5], ["Sn", "1d", 0, 0, 0.5], ["Sn", "2g", 0, 0.5, 0.8739]], "relaxed_in": "r²SCAN", "starting_structure": "a calculated one from the Alexandria database"}, "ground_state": {"method": "r²SCAN", "program": "our DFT code", "energy_above_hull_meV_per_atom": 26, "magnetic_order": "none"}, "notes_on_the_results": {"notes": ["By Löwdin's projections, Ga's p orbital along the axis of Vzz holds 0.78 electrons, and the two across it 0.68 each on average. These counts move charge from anions to cations, so they compare only between sites with like neighbours, and to about 0.03 electron. In our tests an imbalance of under 0.2 electron followed the gradient poorly.", "The gradient at Pd1, Pd2 and Pd3 is what is left of large parts that cancel. In our repeats of gradients over 0.3 × 10²¹ V/m² that passed our other checks, our DFT code's and VASP's sizes differed by over a quarter at 3 of 36 sites of Pd and 12 of 55 of Pt.", "At Sr, Pd1, Pd2, Pd3, Sn1 and Sn2, a coarser mesh of k-points may change the gradient by up to a quarter, or by 0.04 × 10²¹ V/m² where it is small."]}, "run_times": {"this_property": ["Our DFT code, r²SCAN single point with electric field gradients (10 atoms, 1,690 k-points): 24 s on 16 vCPUs (AMD EPYC).", "Our DFT code, r²SCAN single point with electric field gradients (10 atoms, 784 k-points): 44 s on 4 vCPUs (AMD EPYC).", "Our DFT code, r²SCAN single point (10 atoms, 384 k-points): 51 s on 4 vCPUs (AMD EPYC).", "Together these used 13 vCPU-minutes."]}}